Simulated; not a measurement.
{"formula": "Ti3InC", "space_group": "Pm-3m", "property": "electric field gradients and quadrupole couplings", "method": {"name": "r²SCAN", "program": "dft", "known_error": "In our tests on 74 crystals, 83 quadrupole couplings of various elements lay typically 10% from the measured ones, and within 25% four times in five, though small ones can be far off."}, "notes": ["The gradients are for atoms at rest. Vzz is the tensor's principal value of largest size. A coupling is the size of eQVzz/h, for the isotope's tabulated quadrupole moment Q (Stone, IAEA, INDC(NDS)-0833, 2021).", "Spin–orbit coupling is left out, which can move the gradients at and beside In. In our tests it moved some heavy elements' by next to nothing, and Bi's in Bi₂Se₃ by over half."], "structure": {"cell": {"a": 4.232}, "sites": [["Ti", "3c", 0, 0.5, 0.5], ["In", "1a", 0, 0, 0], ["C", "1b", 0.5, 0.5, 0.5]], "relaxed_in": "r²SCAN", "starting_structure": "a calculated one from the Materials Project"}, "values": {"sites": {"Ti": {"Vzz_1e21_V_per_m2": -11.4, "asymmetry": 0.0, "Vzz_axis": "along ⟨100⟩ (towards a neighbouring C)", "isotope": "49Ti", "quadrupole_coupling_size_MHz": 68.3, "highest_NQR_line_MHz": 14.6}, "In": {"Vzz_1e21_V_per_m2": 0.0}, "C": {"Vzz_1e21_V_per_m2": 0.0}}}, "ground_state": {"method": "r²SCAN", "program": "dft", "energy_above_hull_meV_per_atom": 0, "magnetic_order": "none"}, "run_times": {"this_property": ["r²SCAN single point with electric field gradients, 2 runs (5 atoms): 5 s (2,916 k-points) and 6 s (5,324 k-points) on 4 vCPUs (AMD EPYC)."]}}